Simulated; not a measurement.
{"formula": "Co2FeGe", "space_group": "Fm-3m", "property": "relaxed structure and ground state", "method": {"name": "BLYP", "program": "dft", "in_general": "The crystal is relaxed with density functional theory in a plane-wave PAW code, using BLYP, a GGA functional, with spin. DFT starts from a learned potential's guess (PET-MAD or PET-OMat) where that lies near the starting structure, and from the starting structure too where the guess goes far. A few collinear magnetic orders are tried wherever a moment survives, and the relaxation keeps the starting symmetry unless such an order lowers it. All this is at 0 K, for perfectly ordered crystals, without zero-point energy, spin–orbit coupling, a Hubbard U or long-range dispersion forces."}, "values": {"volume_Å3_per_atom": 12.42, "density_g_per_cm3": 8.24, "formation_energy_eV_per_atom": -0.019, "band_gap_eV": 0.0, "magnetic_order": "ferromagnetic", "net_spin_moment_μB_per_formula_unit": 5.65, "largest_atomic_spin_moment_μB": 2.87}, "structure": {"cell": {"a": 5.835}, "sites": [["Co", "8c", 0.25, 0.25, 0.25], ["Fe", "4a", 0, 0, 0], ["Ge", "4b", 0.5, 0.5, 0.5]], "relaxed_in": "BLYP", "starting_structure": "a calculated one from the Materials Project", "before_relaxation": {"space_group": "Fm-3m", "cell": {"a": 5.703}, "sites": [["Co", "8c", 0.25, 0.25, 0.25], ["Fe", "4a", 0, 0, 0], ["Ge", "4b", 0.5, 0.5, 0.5]]}}, "notes_on_the_results": {"notes": ["Relaxed Co₂FeGe: space group Fm-3m, 4 atoms in the primitive cell, 12.42 Å³ per atom, 8.24 g/cm³", "Neighbours: Co has 4 Fe at 2.53 Å, 4 Ge at 2.53 Å and 6 Co at 2.92 Å. Fe has 8 Co at 2.53 Å and 6 Ge at 2.92 Å. Ge has 8 Co at 2.53 Å and 6 Fe at 2.92 Å.", "Formation energy: −0.019 eV per atom, from ferromagnetic hcp Co (space group P6_3/mmc), ferromagnetic bcc Fe (space group Im-3m) and Ge (space group Fd-3m).", "Magnetism: ferromagnetic, with a net moment of 5.65 μB per formula unit (μ₀M = 1.326 T). The moments within atomic spheres, whose radii are about 0.4 of each atom's shortest bond and so grow with it, are Co 1.41, Fe 2.87 μB.", "This is the lowest state found from nine collinear starts. On the structure relaxed from parallel spins, rougher runs with fewer k-points give the states these energies in meV per Co or Fe atom, by the share of pairs that are opposed: parallel, 0; 1/4 of Co–Fe at 2.53 Å and 1/3 of Co–Co at 2.92 Å (1.1 μB on Co), +81; 1/4 of Co–Fe at 2.53 Å and half of Co–Co at 2.92 Å (1.0 μB on Co), +93. With each relaxed and with the full k-points, the best other state of short period lies 84 meV per Co or Fe atom higher. An order that turns over less often, as with two layers up and two down, or unevenly, as with one spin in four, lies closer to parallel spins, at +64 meV per Co or Fe atom with the full k-points, but isn't counted as the best other state. The list leaves out further states, from +136 up.", "Band gap (BLYP): none, so it is a metal. The density of states at the Fermi level, averaged over about 0.1 eV, is 0.77 per eV per atom. Its spin polarisation is 48%, in favour of the minority spin."]}, "run_times": {"this_calculation": ["BLYP single point, 10 runs: from 3 s (4 atoms, 6×6×6 k-mesh, spin-polarised) to 14 s (16 atoms, 216 k-points, spin-polarised, light settings) on 4 vCPUs, summing to 75 s.", "BLYP single point (16 atoms, 480 k-points, spin-polarised): 11 s on 16 vCPUs (AMD EPYC).", "BLYP relaxation, 2 runs (4 atoms, spin-polarised, 5 steps): 5 s (9×9×9 k-mesh) and 15 s (16×16×16 k-mesh) on 4 vCPUs.", "BLYP relaxation, 4 runs (spin-polarised): from 5 s (8 atoms, 392 k-points, 7 steps) to 20 s (16 atoms, 210 k-points, 10 steps) on 16 vCPUs (AMD EPYC), summing to 39 s.", "BLYP single point, 3 runs (spin-polarised, light settings): from 9 s to 28 s (both of those: 4 atoms, 9×9×9 k-mesh) on 4 vCPUs, summing to 46 s.", "BLYP single point with band energies (4 atoms, 16×16×16 k-mesh, bands at 145 k-points, spin-polarised): 7 s on 4 vCPUs (AMD EPYC).", "Together these used 23 vCPU-minutes."]}}